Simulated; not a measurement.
{"series": "Knocking atoms off bare Mo(100), then modified (added Cl: 8 in the cell, or 10.1 per nm²), along the normal", "what_changes": "the kicked atoms", "about": "These values are gathered from the members' own records, and the series may have further members that aren't given here. A pair of members is compared in the methods that have both. The methods disagree on it if two put it in opposite orders, each by more than any stated margin, and it's otherwise too close to tell if one is within that margin. Signs are counted likewise. A percentage is null where the mean size is within the margin. Agreement between methods doesn't show that they're right.", "quantities": [{"quantity": "the least kick that takes it off, in eV", "methods_and_checks": ["Molecular dynamics in r²SCAN in VASP, on few k-points, with each threshold found to within 3%. Where surfaces are compared, each has one site, chosen for its few bonds to the host, and beside a foreign atom if any is. It needn't be the easiest site. A group's atoms all get the same velocity, and the threshold for a recoil of just one of them could be quite different. A sample was searched again in other functionals. Three thresholds in r²SCAN were checked against electron-beam damage. A threshold's largest part is the energy to free an atom, which was checked by 24 elements' cohesive energies, without zero-point or spin–orbit terms. In r²SCAN those are a mean of 0.36 eV (6%) off, and the differences between elements 0.51 eV (25%), of which 94% have the right sign. The three thresholds meet the marks that were set beforehand, but those differences miss theirs, of 20%, so a comparison between elemental solids is rough."], "members": [{"member": "Cl from atom 26, with 2 bonds to Mo", "note": "Its own record lists doubts.", "r²SCAN": 3.79}, {"member": "MoCl₂ from atom 24, with 11 bonds to Mo", "note": "Its own record lists doubts.", "r²SCAN": 6.04}]}, {"quantity": "the frozen removal energy, in eV", "methods_and_checks": ["In VASP, on few k-points. The energy to take the kicked atoms far away with every atom frozen, theirs and the slab's, as single points on the r²SCAN structure. The slab and the free atoms are each neutral, and each the lowest that a few starting spins led to. The other methods start from r²SCAN's electronic states, and only rVV10 has long-range dispersion. Nothing relaxes, so it's more than a desorption energy. It can't be measured."], "members": [{"member": "Cl from atom 26, with 2 bonds to Mo", "note": "Its own record lists doubts.", "r²SCAN": 3.86, "r²SCAN+rVV10": 4.1, "PBEsol": 4.21, "RPBE": 3.21}, {"member": "MoCl₂ from atom 24, with 11 bonds to Mo", "note": "Its own record lists doubts.", "r²SCAN": 7.08, "r²SCAN+rVV10": 7.89, "PBEsol": 8.61, "RPBE": 5.77}], "agreement": {"margin": 0.1, "all methods": {"on_each_member's_sign": {"agree": 2, "disagree": 0}, "on_each_pair's_order": {"agree": 1, "disagree": 0}}, "r²SCAN+rVV10 against r²SCAN": {"on_each_member's_sign": {"agree": 2, "disagree": 0}, "on_each_pair's_order": {"agree": 1, "disagree": 0}, "mean_difference": 0.525, "mean_absolute_difference_as_percent_of_the_mean_size": 9.6, "mean_absolute_difference_in_changes_between_members_as_percent_of_their_mean_size": 17.7}, "PBEsol against r²SCAN": {"on_each_member's_sign": {"agree": 2, "disagree": 0}, "on_each_pair's_order": {"agree": 1, "disagree": 0}, "mean_difference": 0.94, "mean_absolute_difference_as_percent_of_the_mean_size": 17.2, "mean_absolute_difference_in_changes_between_members_as_percent_of_their_mean_size": 36.6}, "RPBE against r²SCAN": {"on_each_member's_sign": {"agree": 2, "disagree": 0}, "on_each_pair's_order": {"agree": 1, "disagree": 0}, "mean_difference": -0.98, "mean_absolute_difference_as_percent_of_the_mean_size": 17.9, "mean_absolute_difference_in_changes_between_members_as_percent_of_their_mean_size": 20.5}}}]}